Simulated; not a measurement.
{"formula": "AcBiV2O8", "space_group": "I-4m2", "property": "electric field gradients and quadrupole couplings", "method": {"name": "r²SCAN", "program": "dft", "known_error": "In our tests on 74 crystals, 83 quadrupole couplings of various elements lay typically 10% from the measured ones, and within 25% four times in five, though small ones can be far off."}, "notes": ["The gradients are for atoms at rest. Vzz is the tensor's principal value of largest size. A coupling is the size of eQVzz/h, for the isotope's tabulated quadrupole moment Q (Stone, IAEA, INDC(NDS)-0833, 2021, and for Bi arXiv:2503.19488). A site's number counts its element's sites in the structure's order. The gradients are calculated with harder PAW data than usual, which can change the gradients at elements other than Bi by about a tenth.", "Spin–orbit coupling is left out, which can move the gradients at and beside Bi. In our tests it moved some heavy elements' by next to nothing, and Bi's in Bi₂Se₃ by over half.", "The remaining notes are on the crystal's structure and ground state.", "With spin–orbit coupling a gap in r²SCAN is usually too narrow, so it needn't be nearer the real one than the gap without."], "values": {"sites": {"Bi": {"Vzz_1e21_V_per_m2": 4.07, "asymmetry": 0.0, "Vzz_axis": "along c", "isotope": "209Bi", "quadrupole_coupling_size_MHz": 41.5, "highest_NQR_line_MHz": 6.92}, "Ac": {"Vzz_1e21_V_per_m2": 4.84, "asymmetry": 0.0}, "V1": {"Vzz_1e21_V_per_m2": -5.9, "asymmetry": 0.0, "isotope": "51V", "quadrupole_coupling_size_MHz": 7.42, "highest_NQR_line_MHz": 1.59}, "V2": {"Vzz_1e21_V_per_m2": -2.09, "asymmetry": 0.0, "isotope": "51V", "quadrupole_coupling_size_MHz": 2.63, "highest_NQR_line_MHz": 0.564}, "O1": {"Vzz_1e21_V_per_m2": 2.51, "asymmetry": 0.67, "isotope": "17O", "quadrupole_coupling_size_MHz": 1.55, "highest_NQR_line_MHz": 0.434}, "O2": {"Vzz_1e21_V_per_m2": 3.5, "asymmetry": 0.32, "isotope": "17O", "quadrupole_coupling_size_MHz": 2.17, "highest_NQR_line_MHz": 0.637}}}, "structure": {"cell": {"a": 7.485, "c": 6.577}, "sites": [["Bi", "2a", 0, 0, 0], ["Ac", "2c", 0, 0.5, 0.25], ["V", "2b", 0, 0, 0.5], ["V", "2d", 0, 0.5, 0.75], ["O", "8i", 0.1729, 0, 0.6705], ["O", "8i", 0.3193, 0, 0.0895]], "relaxed_in": "r²SCAN", "starting_structure": "a guess, made by putting other elements into another crystal's structure, and relaxing or resizing it with learned potentials"}, "ground_state": {"method": "r²SCAN", "program": "dft", "energy_above_hull_meV_per_atom": 20, "magnetic_order": "none"}, "notes_on_the_results": {"notes": ["By Löwdin's projections, Bi's p orbital along the axis of Vzz holds 0.45 electrons, and the two across it 0.46 each on average. These counts move charge from anions to cations, so they compare only between sites with like neighbours, and to about 0.03 electron. In our tests an imbalance of under 0.2 electron followed the gradient poorly.", "The remaining notes are on the crystal's structure and ground state.", "Without spin–orbit coupling, a wide gap in r²SCAN of an oxide of Bi is typically within about 10% of the measured edge of absorption."]}, "run_times": {"this_property": ["r²SCAN single point with electric field gradients (12 atoms, 6×6×6 k-mesh, 800 eV cutoff): 17 s on 4 vCPUs (AMD EPYC).", "r²SCAN single point (12 atoms, 6×6×6 k-mesh): 11 s on 4 vCPUs (AMD EPYC).", "Together these used 1.9 vCPU-minutes."]}}